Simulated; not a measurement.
{"subject": "Diffusion of Au along the coincidence interface of Cu(111) with bcc Ta(110)", "series": ["Solutes and the host's own atoms diffusing along the coincidence interface of Cu(111) with bcc Ta(110), in which the moving element changes", "Diffusion of Au along interfaces of Cu (fcc), in which the liner or cap changes"], "method": "Plane-wave PAW r²SCAN, at a cutoff of 450 eV, with no spin–orbit coupling, zero-point energy, tunnelling or entropy. The periodic cell has 138 sites and one defect, 8.8 Å from its images. Its size is fixed, as are the atoms at its second interface, 14.7 Å away through the Cu and 9.3 Å on the other side. The perfect crystal's cell has 108 sites, and meshes that are about as dense. A learned potential proposed the defect's forms and the hops between them, some of several atoms at once, from 4.5 Å into the Cu, where heights are negative, to 1.0 Å beyond the interface. The guest wasn't tried on the sites of the Ta or inside that, where it may lie lower. An optimiser of ours then relaxed on r²SCAN's forces the forms that might be lowest, and the forms and saddles of the lowest routes, aiming at 0.03 eV/Å, on 5 k-points and with a Gaussian smearing of 0.25 eV. Those runs had no spin. It passed by those of the host's hops that the potential, corrected by the case's DFT results, put about 0.3 eV or more under their route's top. For some lesser hop it found only a path that stays under the route's top, and no saddle. Hops in which atoms pass from site to site in a ring round the cell were left out. Each relaxed hop was traced from end to end, in steps that move no atom by more than about 1 Å, so a short one may have no points but its ends and its top. No frequencies were calculated. Each energy is a single point on 31 k-points, with a search for lower electronic states, extrapolated from a smearing of 0.15 eV. There the program solves a few k-points and interpolates to the rest, and the search's trials take a coarser mesh. The other methods are such single points on r²SCAN's deciding structures, on 31 k-points, scaled to their own volume of Cu: PBEsol (360 eV, lengths × 0.9964) and RPBE (360 eV, lengths × 1.0269). Lengths, charges and moments are r²SCAN's. A route is a chain of hops that carries Au on without end, at least partly along the named direction, and its migration barrier is its highest point over that defect's lowest form. A guest and its vacancy or extra atom travel together, within about half the cell's width, so routes on which they part are left out. Each activation energy counts from the lowest state in its own cell, so where the interface binds the mover it can have a higher one than the crystal and still carry more. An activation energy adds the cost of forming that defect from the lowest state of Au in the same cell, with the host's atoms taken from or given to the perfect crystal.", "known_errors": "In random cases without a gap, a second search, twice as hard and on another potential, changed the easiest direction's value by 0.03 eV on average (2% of the mean value), and by over 0.1 eV in 4 of 32, and the other direction's by 0.02 eV on average (1% of the mean value), and by over 0.1 eV in 3 of 32. In tests, mostly of metals' grain boundaries, a new search in a cell of about twice the area changed the easiest direction's value by 0.15 eV on average (8% of the mean value), and by over 0.1 eV in 7 of 12, and the other direction's by 0.13 eV on average (6% of the mean value), and by over 0.1 eV in 3 of 11. One ordered boundary or interface at 0 K isn't a real one, which is more disordered and has many routes.", "lab_check": "This sort missed its lab check, of activation energies along wires' interfaces. Differences between liners or caps were off by 0.39 eV, or 128% of their measured size. Real liners and caps are often amorphous, and ours are crystals.", "clean_interface": {"method": "r²SCAN", "surface_cells_of_wire_and_partner": [14, 10], "angle_between_their_shortest_lattice_vectors_deg": 10.2, "wire_strain_percent": 0, "partner_principal_strains_percent": [3.1, -2.7], "wire_thickness_A": 14.7, "partner_thickness_A": 9.2, "wire_atoms_in_a_full_layer": 14, "wire_atoms_added_at_the_interface": 0, "wires_outer_layers": [{"atoms": 14, "spacing_from_the_partners_first_layer_A": 2.31}], "pairs_across_the_interface": {"Cu-Ta": {"shortest_A": 2.53, "within_3.62_A": {"pairs_per_nm2": 58.1, "mean_A": 2.99}}}, "work_of_separation_J_m2": 3.49, "work_of_parting_one_layer_within_the_wire_J_m2": 3.08, "found_by": "learned potentials' searches over translations and the number of the wire's atoms, with the lowest forms relaxed in r²SCAN. The orientation and termination were chosen, and the interface was kept sharp."}, "doubts": ["Some of these results are doubtful; see the notes after them."], "in_the_perfect_crystal": [{"defect": "Au on a site", "searched": {"PET-MAD": {"starts": 5, "forms": 1}, "r²SCAN": {"forms": 1}}, "forms": [{"form": "A", "Au": {"neighbours_A": {"Cu": [2.59, 2.59, 2.6, 2.6, 2.6, 2.6, 2.6, 2.6, 2.6, 2.6, 2.6, 2.6]}, "next_atom_beyond_those_A": 3.58, "Voronoi_volume_A3": 12.4, "from_the_nearest_Cu_site_A": 0.0, "Bader_charge_e": -0.59}, "over_the_lowest_form_eV": {"r²SCAN": 0.0}}], "lowest_form_over_the_lowest_state_of_Au_here_eV": {"r²SCAN": 0.0, "PBEsol": 0.0, "RPBE": 0.0}}, {"defect": "Au in place of Cu, with one Cu vacancy", "searched": {"PET-MAD": {"starts": 20, "forms": 8, "paths": 19}, "r²SCAN": {"forms": 2, "paths": 2, "further_tops_looked_at": 3}}, "forms": [{"form": "A", "Au": {"neighbours_A": {"Cu": [2.55, 2.55, 2.55, 2.55, 2.59, 2.59, 2.63, 2.63, 2.63, 2.63, 2.67]}, "next_atom_beyond_those_A": 3.47, "Voronoi_volume_A3": 13.5, "from_the_nearest_Cu_site_A": 0.12, "Bader_charge_e": -0.55}, "emptiest_Cu_site_before_it_was_emptied": {"neighbours_A": {"Cu": [2.53, 2.53, 2.53, 2.53, 2.53, 2.53, 2.53, 2.53, 2.53, 2.53, 2.53, 2.53]}, "next_atom_beyond_those_A": 3.58, "Voronoi_volume_A3": 11.4}, "nearest_atom_to_that_site_now_A": 2.41, "Au_to_that_A": 2.41, "over_the_lowest_form_eV": {"r²SCAN": 0.0}}, {"form": "B", "Au": {"neighbours_A": {"Cu": [2.58, 2.59, 2.59, 2.59, 2.59, 2.59, 2.59, 2.59, 2.6, 2.6, 2.6, 2.6]}, "next_atom_beyond_those_A": 3.58, "Voronoi_volume_A3": 12.3, "from_the_nearest_Cu_site_A": 0.02, "Bader_charge_e": -0.6}, "emptiest_Cu_site_before_it_was_emptied": {"neighbours_A": {"Cu": [2.53, 2.53, 2.53, 2.53, 2.53, 2.53, 2.53, 2.53, 2.53, 2.53, 2.53, 2.53]}, "next_atom_beyond_those_A": 3.58, "Voronoi_volume_A3": 11.4}, "nearest_atom_to_that_site_now_A": 2.49, "Au_to_that_A": 3.56, "over_the_lowest_form_eV": {"r²SCAN": 0.16}}], "lowest_form_over_the_lowest_state_of_Au_here_eV": {"r²SCAN": 0.99, "PBEsol": 1.1, "RPBE": 0.87}, "main_hops": [{"hop": 1, "between_forms": ["A", "B"], "atoms_that_move_A": [["Cu", 2.47]], "Cu_at_the_top": {"neighbours_A": {"Cu": [2.33, 2.33, 2.37, 2.37, 2.65, 2.69, 2.83], "Au": [2.7]}, "next_atom_beyond_those_A": 3.25, "Voronoi_volume_A3": 14.5, "Bader_charge_e": 0.12}, "top_over_its_two_ends_eV": {"r²SCAN": [0.81, 0.65]}, "top_over_the_lowest_form_eV": {"r²SCAN": 0.81}}, {"hop": 2, "between_forms": ["A", "A"], "atoms_that_move_A": [["Au", 2.3]], "Au_at_the_top": {"neighbours_A": {"Cu": [2.44, 2.44, 2.45, 2.45, 2.75, 2.75, 2.76, 2.76]}, "next_atom_beyond_those_A": 3.31, "Voronoi_volume_A3": 15.3, "Bader_charge_e": -0.45}, "top_over_its_two_ends_eV": {"r²SCAN": [0.81, 0.81]}, "top_over_the_lowest_form_eV": {"r²SCAN": 0.81}}], "lowest_route_in_any_direction": {"hops_in_a_repeat": 7, "repeat_A": 2.53, "highest_hop": 2, "migration_barrier_eV": {"r²SCAN": 0.81, "PBEsol": 0.83, "RPBE": 0.7}}}, {"defect": "Au as an interstitial, or on a site beside an interstitial Cu atom", "not_calculated": "The learned potential put this defect's forms, and any routes that it found, over 1 eV above another's."}], "at_the_interface": [{"defect": "Au on a site", "searched": {"PET-MAD": {"starts": 44, "forms": 28}, "r²SCAN": {"forms": 6}}, "forms": [{"form": "A", "Au": {"height_A": -0.99, "neighbours_A": {"Cu": [2.56, 2.57, 2.62, 2.63, 2.67, 2.68, 2.72, 2.76, 2.81], "Ta": [2.7, 2.94, 3.1, 3.17]}, "next_atom_beyond_those_A": 3.51, "Voronoi_volume_A3": 14.1, "from_the_nearest_Cu_site_A": 0.08, "Bader_charge_e": -0.9}, "over_the_lowest_form_eV": {"r²SCAN": 0.0}}, {"form": "B", "Au": {"height_A": -0.99, "neighbours_A": {"Cu": [2.56, 2.57, 2.61, 2.62, 2.62, 2.7, 2.71, 2.73, 2.84], "Ta": [2.73, 2.91, 2.95]}, "next_atom_beyond_those_A": 3.39, "Voronoi_volume_A3": 14.0, "from_the_nearest_Cu_site_A": 0.14, "Bader_charge_e": -0.9}, "over_the_lowest_form_eV": {"r²SCAN": 0.05}}, {"form": "C", "Au": {"height_A": -1.03, "neighbours_A": {"Cu": [2.55, 2.58, 2.62, 2.62, 2.64, 2.64, 2.71, 2.77, 2.79], "Ta": [2.68, 3.01, 3.02]}, "next_atom_beyond_those_A": 3.38, "Voronoi_volume_A3": 14.2, "from_the_nearest_Cu_site_A": 0.15, "Bader_charge_e": -0.87}, "over_the_lowest_form_eV": {"r²SCAN": 0.06}}], "lowest_form_over_the_lowest_state_of_Au_here_eV": {"r²SCAN": 0.0, "PBEsol": 0.0, "RPBE": 0.0}}, {"defect": "Au in place of Cu, with one Cu vacancy", "searched": {"PET-MAD": {"starts": 292, "forms": 249, "paths": 563}, "r²SCAN": {"forms": 44, "paths": 24, "further_tops_looked_at": 7}}, "forms": [{"form": "A", "Au": {"height_A": -1.05, "neighbours_A": {"Cu": [2.52, 2.57, 2.61, 2.61, 2.72, 2.8, 2.91, 2.95], "Ta": [2.71, 2.87, 2.96]}, "next_atom_beyond_those_A": 3.22, "Voronoi_volume_A3": 15.5, "from_the_nearest_Cu_site_A": 0.31, "Bader_charge_e": -0.87}, "emptiest_Cu_site_before_it_was_emptied": {"height_A": -1.41, "neighbours_A": {"Cu": [2.41, 2.42, 2.43, 2.45, 2.46, 2.49, 2.5, 2.53, 2.62], "Ta": [2.53]}, "next_atom_beyond_those_A": 3.44, "Voronoi_volume_A3": 11.8}, "nearest_atom_to_that_site_now_A": 2.12, "Au_to_that_A": 2.12, "over_the_lowest_form_eV": {"r²SCAN": 0.0}}, {"form": "B", "Au": {"height_A": -1.06, "neighbours_A": {"Cu": [2.52, 2.54, 2.58, 2.71, 2.77, 2.77, 2.78, 2.95], "Ta": [2.69, 2.92, 2.96]}, "next_atom_beyond_those_A": 3.4, "Voronoi_volume_A3": 15.5, "from_the_nearest_Cu_site_A": 0.19, "Bader_charge_e": -0.86}, "emptiest_Cu_site_before_it_was_emptied": {"height_A": -1.41, "neighbours_A": {"Cu": [2.42, 2.44, 2.44, 2.45, 2.47, 2.48, 2.49, 2.5, 2.63], "Ta": [2.54]}, "next_atom_beyond_those_A": 3.35, "Voronoi_volume_A3": 11.9}, "nearest_atom_to_that_site_now_A": 2.17, "Au_to_that_A": 2.29, "over_the_lowest_form_eV": {"r²SCAN": 0.03}}, {"form": "C", "Au": {"height_A": -1.03, "neighbours_A": {"Cu": [2.52, 2.59, 2.61, 2.61, 2.68, 2.71, 2.72, 2.81], "Ta": [2.68, 2.99, 3.03, 3.23]}, "next_atom_beyond_those_A": 3.56, "Voronoi_volume_A3": 14.9, "from_the_nearest_Cu_site_A": 0.2, "Bader_charge_e": -0.89}, "emptiest_Cu_site_before_it_was_emptied": {"height_A": -1.41, "neighbours_A": {"Cu": [2.41, 2.42, 2.43, 2.45, 2.46, 2.49, 2.5, 2.53, 2.62], "Ta": [2.53]}, "next_atom_beyond_those_A": 3.44, "Voronoi_volume_A3": 11.8}, "nearest_atom_to_that_site_now_A": 2.27, "Au_to_that_A": 2.32, "over_the_lowest_form_eV": {"r²SCAN": 0.05}}, {"form": "D", "Au": {"height_A": -1.04, "neighbours_A": {"Cu": [2.55, 2.6, 2.6, 2.6, 2.61, 2.67, 2.7, 2.77, 2.78], "Ta": [2.78, 2.79, 3.01]}, "next_atom_beyond_those_A": 3.54, "Voronoi_volume_A3": 13.9, "from_the_nearest_Cu_site_A": 0.22, "Bader_charge_e": -0.87}, "emptiest_Cu_site_before_it_was_emptied": {"height_A": -1.41, "neighbours_A": {"Cu": [2.41, 2.42, 2.43, 2.45, 2.46, 2.49, 2.5, 2.53, 2.62], "Ta": [2.53]}, "next_atom_beyond_those_A": 3.44, "Voronoi_volume_A3": 11.8}, "nearest_atom_to_that_site_now_A": 2.13, "Au_to_that_A": 4.2, "over_the_lowest_form_eV": {"r²SCAN": 0.25}}, {"form": "E", "Au": {"height_A": -1.13, "neighbours_A": {"Cu": [2.48, 2.57, 2.58, 2.59, 2.65, 2.65, 2.7, 2.75, 2.76], "Ta": [2.67, 2.91]}, "next_atom_beyond_those_A": 3.25, "Voronoi_volume_A3": 13.9, "from_the_nearest_Cu_site_A": 0.22, "Bader_charge_e": -0.83}, "emptiest_Cu_site_before_it_was_emptied": {"height_A": -1.41, "neighbours_A": {"Cu": [2.42, 2.44, 2.44, 2.45, 2.47, 2.48, 2.49, 2.5, 2.63], "Ta": [2.54]}, "next_atom_beyond_those_A": 3.35, "Voronoi_volume_A3": 11.9}, "nearest_atom_to_that_site_now_A": 2.01, "Au_to_that_A": 4.74, "over_the_lowest_form_eV": {"r²SCAN": 0.36}}, {"form": "F", "Au": {"height_A": -1.14, "neighbours_A": {"Cu": [2.46, 2.57, 2.58, 2.59, 2.64, 2.65, 2.66, 2.8], "Ta": [2.66, 2.95, 3.1]}, "next_atom_beyond_those_A": 3.5, "Voronoi_volume_A3": 14.5, "from_the_nearest_Cu_site_A": 0.14, "Bader_charge_e": -0.86}, "emptiest_Cu_site_before_it_was_emptied": {"height_A": -1.23, "neighbours_A": {"Cu": [2.41, 2.45, 2.47, 2.48, 2.53, 2.53, 2.53, 2.54, 2.71], "Ta": [2.57]}, "next_atom_beyond_those_A": 3.13, "Voronoi_volume_A3": 12.4}, "nearest_atom_to_that_site_now_A": 2.15, "Au_to_that_A": 2.61, "over_the_lowest_form_eV": {"r²SCAN": 0.5}}, {"form": "G", "Au": {"height_A": -1.09, "neighbours_A": {"Cu": [2.53, 2.58, 2.59, 2.64, 2.65, 2.7, 2.76, 2.77], "Ta": [2.71, 2.79]}, "next_atom_beyond_those_A": 3.37, "Voronoi_volume_A3": 15.6, "from_the_nearest_Cu_site_A": 0.57, "Bader_charge_e": -0.8}, "emptiest_Cu_site_before_it_was_emptied": {"height_A": -1.03, "neighbours_A": {"Cu": [2.47, 2.47, 2.5, 2.52, 2.55, 2.6, 2.61, 2.71, 2.83], "Ta": [2.68, 2.82, 3.03]}, "next_atom_beyond_those_A": 3.51, "Voronoi_volume_A3": 13.0}, "nearest_atom_to_that_site_now_A": 1.91, "Au_to_that_A": 1.91, "over_the_lowest_form_eV": {"r²SCAN": 0.91}}], "main_hops": [{"hop": 1, "between_forms": ["E", "F"], "atoms_that_move_A": [["Au", 2.66], ["Cu", 2.23], ["Cu", 1.92]], "Au_at_the_top": {"height_A": -1.17, "neighbours_A": {"Cu": [2.45, 2.5, 2.51, 2.53, 2.58, 2.61, 2.65, 2.7], "Ta": [2.63, 2.97]}, "next_atom_beyond_those_A": 3.39, "Voronoi_volume_A3": 13.5, "Bader_charge_e": -0.85}, "top_over_its_two_ends_eV": {"r²SCAN": [0.9, 0.75]}, "top_over_the_lowest_form_eV": {"r²SCAN": 1.26}}, {"hop": 2, "between_forms": ["one that isn't listed", "one that isn't listed"], "atoms_that_move_A": [["Cu", 2.48]], "Cu_at_the_top": {"height_A": -3.11, "neighbours_A": {"Cu": [2.32, 2.36, 2.4, 2.45, 2.67, 2.73, 2.82, 2.83], "Au": [2.82]}, "next_atom_beyond_those_A": 3.21, "Voronoi_volume_A3": 14.5, "Bader_charge_e": 0.09}, "top_over_the_lowest_form_eV": {"r²SCAN": 1.34}}, {"hop": 3, "between_forms": ["D", "G"], "atoms_that_move_A": [["Cu", 2.61], ["Cu", 2.39]], "Cu_at_the_top": {"height_A": -1.16, "neighbours_A": {"Cu": [2.35, 2.39, 2.44, 2.48, 2.87, 2.92], "Au": [2.53], "Ta": [2.64, 2.85]}, "next_atom_beyond_those_A": 3.08, "Voronoi_volume_A3": 14.0, "Bader_charge_e": -0.12}, "top_over_its_two_ends_eV": {"r²SCAN": [1.16, 0.49]}, "top_over_the_lowest_form_eV": {"r²SCAN": 1.41}}], "lowest_route_along_[-101]": {"hops_in_a_repeat": 31, "repeat_A": {"[-101]": 5.06, "[1-21]": 13.14}, "highest_hop": 3, "migration_barrier_eV": {"r²SCAN": 1.41, "PBEsol": 1.38, "RPBE": 1.11}}, "lowest_route_along_[1-21]": {"hops_in_a_repeat": 31, "repeat_A": {"[-101]": 5.06, "[1-21]": 13.14}, "highest_hop": 3, "migration_barrier_eV": {"r²SCAN": 1.41, "PBEsol": 1.38, "RPBE": 1.11}}}, {"defect": "Au as an interstitial, or on a site beside an interstitial Cu atom", "not_calculated": "The learned potential put this defect's forms, and any routes that it found, over 1 eV above another's."}], "result": {"in the perfect crystal": {"carried_in_r²SCAN_by": "Au in place of Cu, with one Cu vacancy", "activation_energy_eV": {"r²SCAN": 1.8, "PBEsol": 1.93, "RPBE": 1.57}}, "along [-101]": {"carried_in_r²SCAN_by": "Au in place of Cu, with one Cu vacancy", "activation_energy_eV": {"r²SCAN": 1.77, "PBEsol": 1.85, "RPBE": 1.53}}, "along [1-21]": {"carried_in_r²SCAN_by": "Au in place of Cu, with one Cu vacancy", "activation_energy_eV": {"r²SCAN": 1.77, "PBEsol": 1.85, "RPBE": 1.53}}, "segregation_energy_eV_negative_if_bound": {"r²SCAN": -0.38, "PBEsol": -0.4, "RPBE": -0.38}, "easiest_top_over_the_lowest_state_in_the_perfect_crystal_eV": {"r²SCAN": 1.39, "PBEsol": 1.45, "RPBE": 1.15}, "easiest_direction_less_the_perfect_crystal_eV": {"r²SCAN": -0.03, "PBEsol": -0.08, "RPBE": -0.03}, "agreement": "In PBEsol the activation energy is lower along the interface. In r²SCAN and RPBE the difference is within 0.05 eV of zero. They span 0.05 eV, or 62% of the largest.", "with_the_segregation_energy_counted": {"about": "That difference plus the segregation energy is the change in the activation energy of the flux of Au, while it's dilute and in equilibrium with the perfect crystal. A strongly bound one soon fills its sites, and then gains less.", "easiest_direction_less_the_perfect_crystal_eV": {"r²SCAN": -0.41, "PBEsol": -0.48, "RPBE": -0.42}, "agreement": "The methods agree on the sign. In r²SCAN, PBEsol and RPBE that flux has a lower activation energy along the interface. They span 0.07 eV, or 15% of the largest."}, "log10_rates": {"about": "The common logarithm of (kT/h) exp(−E/kT), per second, with that activation energy as E. The prefactor is assumed, and entropies and correlation are left out, so it may be off by a few powers of ten.", "at_100_C": {"easiest direction": {"r²SCAN": -11.0, "PBEsol": -12.1, "RPBE": -7.8, "spread": 4.3}, "perfect crystal": {"r²SCAN": -11.4, "PBEsol": -13.2, "RPBE": -8.3, "spread": 4.9}}, "at_400_C": {"easiest direction": {"r²SCAN": -0.1, "PBEsol": -0.7, "RPBE": 1.7, "spread": 2.4}, "perfect crystal": {"r²SCAN": -0.3, "PBEsol": -1.3, "RPBE": 1.4, "spread": 2.7}}}}, "structures": {"of": "Au in place of Cu, with one Cu vacancy, at the interface, relaxed in r²SCAN", "cell_A": [[7.5846, 4.379, 0.0], [-2.5282, 8.7579, 0.0], [0.9129, 1.7468, 23.9855]], "interface_at_z_A": 11.99, "symbols": "Ta Ta Ta Ta Ta Ta Ta Ta Ta Ta Cu Cu Cu Cu Cu Cu Cu Cu Cu Cu Cu Cu Cu Cu Ta Ta Ta Ta Ta Ta Ta Ta Ta Ta Ta Ta Ta Ta Ta Ta Ta Ta Ta Ta Ta Ta Ta Ta Ta Ta Ta Ta Ta Ta Cu Cu Cu Cu Cu Cu Cu Cu Cu Cu Cu Cu Cu Cu Cu Cu Cu Cu Cu Cu Cu Cu Cu Cu Cu Cu Cu Cu Cu Cu Cu Cu Cu Cu Cu Cu Cu Cu Cu Cu Cu Cu Cu Cu Cu Cu Cu Cu Cu Cu Cu Cu Cu Cu Cu Cu Cu Cu Cu Cu Cu Cu Cu Cu Cu Cu Cu Cu Cu Cu Cu Cu Cu Cu Cu Cu Cu Cu Cu Cu Cu Cu Au", "lowest_form_A": [[3.62, 4.77, 20.0], [0.04, 10.9, 20.0], [2.33, 9.19, 20.1], [1.36, 6.51, 20.11], [0.34, 3.87, 20.05], [6.9, 5.65, 20.02], [3.34, 11.82, 20.03], [-0.98, 8.27, 20.04], [5.62, 10.02, 20.08], [4.63, 7.39, 20.05], [4.9, 8.84, 22.41], [6.29, 11.15, 22.4], [5.03, 13.2, 22.3], [6.22, 6.82, 22.32], [1.11, 6.77, 22.62], [0.08, 9.01, 22.3], [1.11, 2.26, 22.24], [7.39, 9.02, 22.46], [2.48, 8.84, 22.6], [1.38, 11.19, 22.22], [2.27, 4.45, 22.22], [3.82, 10.99, 22.42], [5.09, 4.63, 22.24], [3.55, 6.62, 22.31], [6.2, 7.85, 13.15], [5.23, 5.2, 13.07], [5.04, 12.22, 13.15], [3.97, 9.59, 13.21], [2.97, 6.95, 13.18], [1.9, 4.35, 13.15], [0.95, 1.72, 13.09], [1.6, 11.31, 12.94], [0.7, 8.66, 13.16], [-0.34, 6.07, 13.18], [0.3, 3.89, 15.44], [6.88, 5.64, 15.39], [-0.95, 8.27, 15.45], [5.6, 10.02, 15.48], [4.6, 7.39, 15.46], [3.59, 4.76, 15.39], [0.06, 10.9, 15.37], [3.32, 11.77, 15.37], [2.33, 9.15, 15.46], [1.32, 6.52, 15.47], [1.96, 4.34, 17.73], [0.95, 1.7, 17.71], [0.7, 8.71, 17.76], [-0.32, 6.08, 17.8], [6.25, 7.83, 17.76], [5.24, 5.2, 17.71], [1.69, 11.34, 17.71], [4.99, 12.22, 17.74], [3.97, 9.6, 17.79], [2.97, 6.97, 17.79], [5.34, 6.43, 0.51], [-1.0, 4.25, 0.6], [5.38, 10.85, 0.46], [6.61, 4.25, 0.4], [1.55, 4.22, 0.51], [0.27, 6.47, 0.61], [-0.95, 8.68, 0.38], [0.28, 2.06, 0.42], [2.83, 6.4, 0.56], [1.56, 8.66, 0.51], [2.83, 2.1, 0.34], [4.1, 8.61, 0.52], [2.83, 10.82, 0.42], [4.09, 4.26, 0.41], [6.65, 5.72, 2.51], [0.32, 3.52, 2.57], [-0.98, 5.72, 2.61], [5.38, 12.3, 2.49], [2.86, 3.54, 2.51], [1.56, 5.71, 2.6], [0.3, 7.94, 2.58], [1.6, 1.36, 2.48], [4.11, 5.71, 2.56], [2.82, 7.91, 2.58], [1.58, 10.12, 2.52], [5.34, 7.89, 2.6], [4.1, 10.1, 2.54], [5.39, 3.54, 2.49], [1.56, 7.19, 4.65], [2.85, 9.37, 4.63], [4.14, 2.82, 4.59], [2.85, 5.0, 4.61], [5.36, 9.36, 4.66], [4.13, 11.56, 4.58], [5.4, 5.0, 4.57], [4.1, 7.18, 4.64], [-0.95, 7.19, 4.64], [0.36, 0.62, 4.56], [6.65, 7.18, 4.61], [0.34, 9.39, 4.62], [1.62, 2.82, 4.59], [0.31, 4.99, 4.66], [2.84, 6.47, 6.7], [4.12, 8.62, 6.74], [2.88, 10.82, 6.67], [4.14, 4.29, 6.63], [6.66, 8.64, 6.72], [5.39, 10.81, 6.71], [6.69, 4.26, 6.6], [5.4, 6.47, 6.64], [0.33, 6.46, 6.74], [-0.92, 8.65, 6.68], [0.37, 2.09, 6.61], [1.6, 8.66, 6.74], [2.9, 2.1, 6.69], [1.62, 4.28, 6.68], [4.12, 5.79, 8.68], [5.44, 7.92, 8.8], [4.13, 10.05, 8.8], [2.87, 12.32, 8.61], [0.4, 3.54, 8.72], [-0.9, 5.73, 8.82], [5.38, 12.27, 8.73], [6.72, 5.74, 8.6], [1.62, 5.72, 8.82], [0.35, 7.93, 8.8], [1.62, 1.38, 8.71], [2.86, 7.9, 8.87], [1.63, 10.14, 8.83], [2.93, 3.58, 8.75], [5.44, 5.09, 10.53], [6.84, 7.1, 10.76], [5.47, 9.44, 10.96], [1.81, 2.87, 10.82], [0.37, 4.86, 10.88], [-0.98, 7.26, 10.87], [5.34, 13.7, 10.77], [3.06, 5.05, 10.9], [1.46, 7.02, 10.98], [0.22, 9.46, 10.79], [4.33, 7.26, 10.96], [2.61, 9.12, 11.02], [3.66, 11.47, 10.94]], "top_of_the_easiest_route_A": [[3.62, 4.77, 20.0], [0.04, 10.9, 20.0], [2.33, 9.19, 20.1], [1.36, 6.51, 20.11], [0.34, 3.87, 20.05], [6.9, 5.65, 20.02], [3.34, 11.82, 20.03], [-0.98, 8.27, 20.04], [5.62, 10.02, 20.08], [4.63, 7.39, 20.05], [4.9, 8.84, 22.41], [6.29, 11.15, 22.4], [5.03, 13.2, 22.3], [6.22, 6.82, 22.32], [1.11, 6.77, 22.62], [0.08, 9.01, 22.3], [1.11, 2.26, 22.24], [7.39, 9.02, 22.46], [2.48, 8.84, 22.6], [1.38, 11.19, 22.22], [2.27, 4.45, 22.22], [3.82, 10.99, 22.42], [5.09, 4.63, 22.24], [3.55, 6.62, 22.31], [6.24, 7.84, 13.16], [5.07, 5.21, 13.07], [4.89, 12.19, 13.0], [3.97, 9.53, 13.17], [2.88, 6.98, 13.22], [2.0, 4.33, 13.11], [0.93, 1.71, 13.1], [1.69, 11.2, 13.09], [0.58, 8.62, 13.15], [-0.43, 6.07, 13.27], [0.3, 3.88, 15.42], [6.84, 5.64, 15.36], [-1.02, 8.25, 15.42], [5.57, 10.01, 15.5], [4.59, 7.38, 15.47], [3.58, 4.75, 15.42], [0.04, 10.87, 15.39], [3.32, 11.76, 15.38], [2.3, 9.13, 15.46], [1.29, 6.51, 15.5], [1.95, 4.33, 17.73], [0.94, 1.7, 17.7], [0.67, 8.7, 17.78], [-0.33, 6.07, 17.8], [6.25, 7.82, 17.77], [5.23, 5.2, 17.71], [1.69, 11.33, 17.71], [4.97, 12.22, 17.73], [3.96, 9.59, 17.79], [2.95, 6.97, 17.79], [5.36, 6.43, 0.51], [-0.98, 4.25, 0.6], [5.4, 10.86, 0.45], [6.64, 4.25, 0.4], [1.57, 4.23, 0.5], [0.3, 6.48, 0.61], [-0.92, 8.69, 0.37], [0.3, 2.06, 0.42], [2.85, 6.4, 0.56], [1.58, 8.66, 0.52], [2.86, 2.11, 0.34], [4.12, 8.62, 0.52], [2.85, 10.83, 0.42], [4.11, 4.26, 0.4], [6.69, 5.73, 2.52], [0.35, 3.53, 2.56], [-0.94, 5.74, 2.6], [5.43, 12.32, 2.49], [2.9, 3.55, 2.5], [1.61, 5.72, 2.59], [0.34, 7.94, 2.58], [1.64, 1.37, 2.47], [4.15, 5.72, 2.57], [2.87, 7.92, 2.58], [1.62, 10.13, 2.52], [5.39, 7.91, 2.6], [4.14, 10.12, 2.53], [5.43, 3.55, 2.5], [1.64, 7.2, 4.65], [2.91, 9.39, 4.63], [4.2, 2.84, 4.58], [2.92, 5.01, 4.61], [5.42, 9.39, 4.64], [4.19, 11.59, 4.58], [5.46, 5.02, 4.59], [4.17, 7.2, 4.65], [-0.89, 7.21, 4.63], [0.41, 0.64, 4.57], [6.71, 7.2, 4.61], [0.4, 9.4, 4.62], [1.68, 2.83, 4.56], [0.37, 5.01, 4.62], [2.96, 6.47, 6.71], [4.2, 8.66, 6.73], [2.96, 10.85, 6.67], [4.24, 4.31, 6.65], [6.72, 8.68, 6.68], [5.45, 10.86, 6.7], [6.76, 4.28, 6.64], [5.48, 6.49, 6.69], [0.4, 6.5, 6.7], [-0.85, 8.66, 6.7], [0.45, 2.11, 6.6], [1.69, 8.66, 6.74], [2.98, 2.1, 6.64], [1.68, 4.3, 6.61], [4.31, 5.75, 8.84], [5.54, 7.97, 8.82], [4.22, 10.09, 8.8], [2.97, 12.31, 8.7], [0.46, 3.58, 8.65], [-0.85, 5.81, 8.74], [5.47, 12.29, 8.81], [6.84, 5.76, 8.62], [1.7, 5.78, 8.68], [0.49, 8.01, 8.85], [1.75, 1.41, 8.68], [3.02, 7.87, 8.84], [1.77, 10.16, 8.81], [2.96, 3.6, 8.64], [5.94, 4.91, 10.7], [6.92, 7.09, 10.74], [5.45, 9.75, 10.98], [3.42, 11.15, 10.92], [-0.65, 7.44, 10.94], [5.73, 13.79, 10.73], [3.94, 3.71, 10.83], [2.84, 5.83, 10.84], [0.53, 9.86, 10.85], [4.58, 7.39, 11.07], [2.55, 8.73, 11.05], [-0.81, 11.72, 10.75], [0.42, 5.1, 10.89]]}, "notes_on_the_results": {"doubts": ["For Au in place of Cu, with one Cu vacancy, at the interface: in this narrow cell it can travel through its periodic image, by a closed row of displaced atoms or by leaving a part of itself behind, which is no lone defect's route. Such forms, and the hops whose proposed paths do so, were set aside. "]}, "run_times": ["search for forms and paths on the learned potential PET-MAD, 26 runs (107 to 138 atoms): 2 to 2,734 s each on 8 vCPUs (AMD EPYC, AMD EPYC 9755, Intel Xeon).", "search for forms and paths on the learned potential PET-MAD, 4 runs (137 to 139 atoms): 55 to 9,989 s each on 16 vCPUs (AMD EPYC, AMD EPYC 9755, Intel Xeon).", "force constants on the learned potential PET-MAD, from which DFT's optimiser starts, 21 runs (137 to 138 atoms): 48 to 590 s each on 8 vCPUs (AMD EPYC, AMD EPYC 9755, Intel Xeon).", "r²SCAN relaxations of forms, paths and saddles in the DFT code, 25 runs (137 to 138 atoms): 10 to 387 s each on one H100.", "r²SCAN single point, with a search for lower electronic states, in the DFT code, 13 runs (137 to 138 atoms): 60 to 69 s each on one H100.", "PBEsol stresses of the perfect crystal, for its lattice, in the DFT code (1 atoms): 4 s on 16 vCPUs (AMD EPYC).", "PBEsol single point, with a search for lower electronic states, in the DFT code, 5 runs (137 to 138 atoms): 27 to 37 s each on one H100.", "RPBE stresses of the perfect crystal, for its lattice, in the DFT code (1 atoms): 5 s on 16 vCPUs (AMD EPYC).", "RPBE single point, with a search for lower electronic states, in the DFT code, 5 runs (137 to 138 atoms): 30 to 37 s each on one H100.", "r²SCAN single point, with a search for lower electronic states, in the DFT code, 6 runs (107 to 138 atoms): 34 to 64 s each on one H200.", "PBEsol single point, with a search for lower electronic states, in the DFT code (138 atoms): 25 s on one H200.", "RPBE single point, with a search for lower electronic states, in the DFT code (138 atoms): 27 s on one H200.", "r²SCAN relaxations of forms, paths and saddles in the DFT code, 6 runs (107 to 108 atoms): 161 to 546 s each on 8 vCPUs (AMD EPYC, Intel Xeon).", "PBEsol single point, with a search for lower electronic states, in the DFT code, 5 runs (107 to 108 atoms): 311 to 599 s each on 8 vCPUs (AMD EPYC, Intel Xeon).", "RPBE single point, with a search for lower electronic states, in the DFT code, 5 runs (107 to 108 atoms): 339 to 567 s each on 8 vCPUs (AMD EPYC).", "r²SCAN single point, with a search for lower electronic states, in the DFT code (108 atoms): 371 s on 16 vCPUs (AMD EPYC)."]}